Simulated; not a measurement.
{"formula": "CaLa2Ni9", "space_group": "R-3m", "property": "orbital make-up of the electronic states", "method": {"name": "r²SCAN, with Löwdin's projections of the states", "program": "our DFT code", "known_error": "In our tests on 61 crystals, our DFT code and VASP agreed within 0.05 eV on a centre and 1 point on a share nine times in ten, but another choice of orbitals often changes a share by 10 to 60% of itself, and typically moves a centre by 0.1 eV, or by 0.3 for an early metal's d and 0.7 for a metal's p."}, "notes": ["Our DFT code projects the states on free atoms' orbitals, made orthogonal by Löwdin's method, and our own script averages over energy, so counts and shares are approximate.", "A shell's centre is the mean energy of the middle 80% of its filled states, over all its element's atoms, and its marks are the means around their 10% and 90% points. Its count includes its share of the bonds, so a formally empty shell has one too.", "Energies are from the Fermi level, and states are counted down to −12 eV, or −17 for La 5d. A shell may have gaps between its marks, so its centre is a mean and needn't be a level. Weight in a distant band can pull a mark far out, and the centre too.", "Densities of states are of both spins, and are converged to about 5%, except beside narrow peaks and in dips. Those at the Fermi level are averaged over about 0.1 eV, so beside a steep edge they take in its tail.", "The rest of the states lies in shells that aren't named, such as most elements' outer s, or in no orbital, as between the atoms. Most metals' empty p shells aren't projected on, so their neighbours' counts and shares take in part of that weight.", "The empty d shell of Ca is projected on for the shares, and not for the counts.", "The d shells of Ca and La are wide enough to take in part of the neighbours' states, so their weight in the filled states and at the Fermi level can be too high.", "The f shell of La is empty in the free atom, so its count is mixed in from other states, and its weight in the filled states and at the Fermi level depends much on the projection."], "caution": "The crystal's structure or ground state is in some doubt; see the notes after the results.", "values": {"filled_shells": {"La 5d": {"electrons_per_atom": 2.7, "centre_eV": -2.75, "lower_mark_eV": -4.8, "upper_mark_eV": -1.0}, "La 4f": {"electrons_per_atom": 0.3, "centre_eV": -1.84, "lower_mark_eV": -3.3, "upper_mark_eV": -0.7}, "Ni 3d": {"electrons_per_atom": 8.9, "centre_eV": -1.9, "lower_mark_eV": -3.3, "upper_mark_eV": -0.7}}, "states_at_the_fermi_level_per_eV_per_atom": 0.56, "mean_states_per_eV_per_atom_in_ranges_from_the_fermi_level": {"−1.5 to 0 eV": 1.89, "−0.3 to 0 eV": 0.62, "0 to 0.3 eV": 0.83, "0 to 1.5 eV": 0.63}, "shares_at_the_fermi_level_percent": {"Ni 3d": 74, "La 5d": 8, "Ca 3d": 2, "La 4f": 1, "the rest": 15}, "states_at_the_fermi_level_per_eV_per_atom_of_its_element": {"Ca 3d": 0.13, "La 5d": 0.28, "La 4f": 0.035, "Ni 3d": 0.55}}, "structure": {"cell": {"a": 4.984, "c": 24.682}, "sites": [["Ca", "3a", 0, 0, 0], ["La", "6c", 0, 0, 0.1363], ["Ni", "3b", 0, 0, 0.5], ["Ni", "6c", 0, 0, 0.3324], ["Ni", "18h", 0.1661, 0.8339, 0.4119]], "relaxed_in": "r²SCAN", "starting_structure": "a calculated one from the Open Quantum Materials Database"}, "ground_state": {"method": "r²SCAN", "program": "our DFT code", "energy_above_hull_meV_per_atom": 21, "magnetic_order": "ferromagnetic", "kind_of_order_is_decided_in_this_method": false}, "notes_on_the_results": {"notes": ["Within 1.5 eV of the Fermi level the density of states, per eV and atom and averaged over about 0.1 eV, is highest (3.07) at −1.20 eV. Within 1.5 eV of the Fermi level it is lowest (0.51) at +0.60 eV.", "The remaining notes are on the crystal's structure and ground state.", "Another structure of this formula, one built by analogy with a form of La₂MgNi₉, in space group R3m, lies 17 meV per atom below the crystal.", "The magnetic order is undecided, since the lowest states are too close to rank with confidence. DFT often gives a metal weak moments that the real one lacks, so this one's may not be real."]}, "run_times": {"this_property": ["Our DFT code, r²SCAN single point with density of states, 2 runs (12 atoms, 8×8×8 k-mesh, 16×16×16 k-mesh for the density of states, spin-polarised): 81 to 93 s each on 16 vCPUs (AMD EPYC).", "Of these, the runs added for the analysis of the shells (methods run: r²SCAN) used 25 vCPU-minutes.", "Of these, the runs added for the analysis of the Fermi level (methods run: r²SCAN) used 22 vCPU-minutes.", "A calculation may also rest on runs that weren't added for it."]}}